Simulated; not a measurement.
{"formula": "SrNiPdO4", "space_group": "Imma", "property": "phonon spectrum", "method": {"name": "harmonic phonons by finite displacements in r²SCAN+U", "program": "Our DFT code for the forces and phonopy 4.13 for the interpolation, with our own scripts for the force constants and sums", "known_error": "In our tests of r²SCAN, 11 of 136 crystals with a measured structure had an imaginary mode, and in 7 crystals whose lowest mode was at 20i to 73i cm⁻¹, VASP's lay within 9 cm⁻¹ of it."}, "notes": ["The force constants are from frozen waves at 5 distinct wavevectors, on a superlattice that is at least 12 Å across.", "The LO–TO splitting is from Born charges and ε∞ found by perturbation theory in our DFT code with PBEsol+U, on the crystal as relaxed in PBEsol+U, with a U of 6.2 eV on Ni, so the longitudinal modes and the highest frequency are less sure than the rest.", "The optical frequencies at Γ are without the shift of the longitudinal modes.", "The zone's boundary is listed only where a wave doubles the cell.", "The dispersion's lines are in the reciprocal axes of the conventional cell, and run from Γ up to the wave that doubles the primitive cell. A point with * is interpolated, which is least sure for the lowest branches, and can make a real mode imaginary. At ζ = 0 the longitudinal modes have their shift for that direction.", "A negative frequency is an imaginary one.", "Wavevectors q are in the reciprocal axes of the conventional cell.", "The remaining notes are on the crystal's structure and ground state.", "In our tests on oxides of divalent Mn or Ni, the gap in r²SCAN with a U was mostly too narrow, by up to 1.8 eV.", "r²SCAN+U can choose the wrong magnetic order, or give one to a crystal that really has none."], "caution": "Some of these results are doubtful; see the notes after them.", "structure": {"cell": {"a": 6.095, "b": 6.147, "c": 9.713}, "sites": [["Sr", "4e", 0, 0.25, 0.6364], ["Ni", "4c", 0.25, 0.25, 0.25], ["Pd", "4a", 0, 0, 0], ["O", "8h", 0, 0.0273, 0.208], ["O", "8i", 0.213, 0.25, 0.0241]], "relaxed_in": "r²SCAN+U (U = 2.4 eV on Ni)", "starting_structure": "a calculated one from the Alexandria database"}, "values": {"has_imaginary_modes": true, "most_imaginary_frequency_cm-1": -86, "most_imaginary_at": "q = (0, 0, 1)", "highest_frequency_cm-1": 662, "optical_frequencies_at_gamma_cm-1": [111, 116, 123, 129, 151, 152, 154, 160, 164, 197, 198, 225, 227, 264, 264, 271, 322, 323, 324, 329, 382, 388, 397, 426, 434, 453, 455, 457, 470, 476, 505, 525, 553, 572, 583, 583, 588, 618, 646], "highest_longitudinal_frequency_at_gamma_cm-1": 662, "frequencies_at_zone_boundary_cm-1": {"q = (0, 0, 1)": [-86, -11, 97, 99, 135, 148, 167, 169, 172, 179, 180, 182, 185, 190, 194, 218, 266, 266, 316, 318, 322, 341, 342, 364, 371, 375, 375, 438, 447, 466, 471, 480, 511, 520, 528, 555, 584, 588, 588, 590, 611, 648], "q = (1/2, 1/2, 0)": [20, 20, 105, 105, 134, 134, 149, 149, 169, 169, 179, 179, 191, 191, 227, 227, 240, 240, 301, 301, 336, 336, 351, 351, 377, 377, 417, 417, 473, 473, 483, 483, 524, 524, 556, 556, 566, 566, 595, 595, 620, 620], "q = (1/2, 0, 1/2)": [30, 44, 84, 88, 112, 143, 152, 154, 160, 171, 181, 191, 193, 203, 205, 234, 246, 271, 294, 319, 320, 345, 352, 352, 376, 381, 421, 438, 450, 455, 467, 479, 498, 506, 539, 562, 565, 567, 586, 587, 645, 647], "q = (0, 1/2, 1/2)": [44, 61, 78, 94, 122, 128, 129, 147, 160, 163, 176, 185, 189, 210, 214, 226, 238, 268, 280, 292, 306, 345, 356, 368, 371, 393, 407, 437, 448, 474, 480, 482, 525, 538, 550, 553, 558, 568, 603, 610, 622, 628]}, "dispersion_cm-1": {"(ζ, 0, 0)": {"ζ = 0": [0, 0, 0, 111, 116, 129, 131, 151, 152, 154, 160, 164, 197, 224, 225, 227, 264, 264, 271, 322, 324, 329, 350, 382, 388, 397, 426, 444, 453, 455, 457, 470, 476, 505, 525, 553, 572, 583, 583, 618, 627, 646], "ζ = 1/2*": [-12, 68, 93, 98, 125, 127, 143, 153, 153, 170, 173, 179, 188, 223, 226, 227, 236, 267, 295, 317, 320, 353, 356, 359, 373, 382, 405, 435, 455, 466, 466, 479, 491, 506, 538, 559, 562, 570, 588, 613, 617, 651], "ζ = 1": [-86, -11, 97, 99, 135, 148, 167, 169, 172, 179, 180, 182, 185, 190, 194, 218, 266, 266, 316, 318, 322, 341, 342, 364, 371, 375, 375, 438, 447, 466, 471, 480, 511, 520, 528, 555, 584, 588, 588, 590, 611, 648]}, "(0, ζ, 0)": {"ζ = 0": [0, 0, 0, 111, 116, 123, 137, 151, 154, 156, 160, 164, 197, 198, 225, 227, 264, 264, 271, 322, 323, 324, 329, 388, 397, 399, 426, 434, 453, 455, 457, 476, 505, 525, 540, 553, 583, 583, 587, 595, 618, 646], "ζ = 1/2*": [-35, 75, 90, 106, 121, 128, 131, 142, 145, 158, 176, 178, 198, 209, 217, 227, 242, 264, 274, 301, 304, 350, 353, 370, 372, 389, 404, 435, 449, 477, 478, 485, 519, 549, 550, 553, 554, 580, 600, 601, 619, 629], "ζ = 1": [-86, -11, 97, 99, 135, 148, 167, 169, 172, 179, 180, 182, 185, 190, 194, 218, 266, 266, 316, 318, 322, 341, 342, 364, 371, 375, 375, 438, 447, 466, 471, 480, 511, 520, 528, 555, 584, 588, 588, 590, 611, 648]}, "(0, 0, ζ)": {"ζ = 0": [0, 0, 0, 111, 116, 123, 129, 151, 152, 154, 160, 164, 198, 204, 225, 227, 264, 264, 297, 322, 323, 324, 329, 382, 388, 397, 426, 434, 453, 455, 470, 476, 485, 505, 525, 553, 572, 583, 587, 594, 646, 662], "ζ = 1/2*": [-43, 39, 74, 87, 99, 149, 151, 158, 162, 163, 165, 166, 193, 204, 210, 243, 268, 270, 281, 319, 322, 325, 348, 374, 379, 385, 396, 445, 449, 459, 467, 479, 506, 508, 527, 563, 565, 586, 587, 591, 633, 655], "ζ = 1": [-86, -11, 97, 99, 135, 148, 167, 169, 172, 179, 180, 182, 185, 190, 194, 218, 266, 266, 316, 318, 322, 341, 342, 364, 371, 375, 375, 438, 447, 466, 471, 480, 511, 520, 528, 555, 584, 588, 588, 590, 611, 648]}}, "density_of_states": {"bin_width_cm-1": 40, "percent_of_modes": [2, 3, 5, 10, 11, 6, 5, 5, 7, 7, 4, 7, 6, 6, 8, 5, 1], "percent_imaginary": 0.5}, "mean_frequency_cm-1": null, "zero_point_energy_meV_per_atom": null, "vibrational_entropy_J_per_K_mol_atoms": null, "isochoric_heat_capacity_J_per_K_mol_atoms": null}, "ground_state": {"method": "r²SCAN+U", "program": "our DFT code", "energy_above_hull_meV_per_atom": 102, "magnetic_order": "ferromagnetic", "kind_of_order_is_decided_in_this_method": false}, "notes_on_the_results": {"notes": ["There are imaginary modes at 1 of the 5 wavevectors that were calculated. The lowest calculated mode is 86i cm⁻¹ at the zone-boundary point q = (0, 0, 1). It has 40% of its kinetic energy on O, 37% on Sr and 23% on Ni, and moves the atoms mostly along a. O moves furthest. So the crystal would distort at 0 K, unless zero-point motion prevents it. Heat can make such a structure stable, which harmonic phonons can't show.", "The sums over the modes don't count as values, since they need every mode to be real. With every imaginary mode, which is 0.5% of all, taken as a real one of the same size, the sums over the zone give a mean frequency of 334 cm⁻¹, a zero-point energy of 62.1 meV per atom, and at 298 K an entropy of 21.0 and a heat capacity of 19.6 J/(K·mol of atoms).", "The forces are those of its calculated ferromagnetic order at 0 K.", "The remaining notes are on the crystal's structure and ground state.", "The magnetic order is undecided, since the lowest states are too close to rank with confidence.", "The gap depends on the order: in r²SCAN+U and on the same k-points, another state, with opposed spins and no net moment, has a gap that is 0.13 eV wider."]}, "run_times": {"this_property": ["Our DFT code, r²SCAN+U single point, 65 runs (spin-polarised): from 20 s (14 atoms, 384 k-points) to 3.0 min (28 atoms, 192 k-points) on 16 vCPUs (AMD EPYC), summing to 2.0 h.", "Our DFT code, PBEsol+U single point, 3 runs (14 atoms, spin-polarised): from 9 s (48 k-points) to 24 s (6×6×6 k-mesh) on 4 vCPUs (AMD EPYC), summing to 50 s.", "Our DFT code, PBEsol+U relaxation (14 atoms, 5×5×5 k-mesh, spin-polarised, 6 steps): 15 s on 16 vCPUs (AMD EPYC).", "Our DFT code, PBEsol+U single point with band energies (14 atoms, 200 k-points, bands at 115 k-points, spin-polarised): 19 s on 16 vCPUs (AMD EPYC).", "Our DFT code, PBEsol+U single point with band energies, 2 runs (14 atoms, 200 k-points, spin-polarised): 22 s (bands at 16 k-points) and 25 s (bands at 11 k-points) on 4 vCPUs (AMD EPYC).", "Our DFT code, PBEsol+U DFPT permittivity and Born charges with their ground state (14 atoms, 5×5×5 k-mesh, further k-points of its own for the field's response, spin-polarised): 53 s on 16 vCPUs (AMD EPYC).", "phonopy, phonon spectrum and thermal properties from given force constants (14 atoms): 5 s on 4 vCPUs (AMD EPYC).", "phonopy, phonon density of states from given force constants (14 atoms): 3 s on 4 vCPUs (AMD EPYC).", "phonopy, phonon dispersion from given force constants (14 atoms): 2 s on 4 vCPUs (AMD EPYC).", "Together these used 33 vCPU-hours."]}}